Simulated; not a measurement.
{"formula": "LaCeSbO2", "space_group": "I4mm", "property": "relaxed structure and formation energy", "method": {"name": "r²SCAN", "program": "dft", "known_error": "On oxides and halides in our tests, it missed measured formation enthalpies by 0.07 eV per atom and volumes by 1% on average. Its competing phases and elements may have used any of our builds. Put on one zero, their energies agreed within 0.13 meV per atom in nine of ten, but about one magnetic run in fifty ended in another state."}, "notes": ["A learned potential took the relaxation's first steps, and DFT finished it. No distortion of lower symmetry was looked for, except any that an order of spins or orbitals brings, so the crystal may be unstable against one.", "The values with spin–orbit coupling rest on a further run, with no atom moved and the spins started along c. All the others leave it out.", "The hull is built from a list of measured and predicted phases of these elements, in the same method. Most of those were relaxed by a learned potential and then loosely by DFT, which in a few left the potential's cell as it was.", "The states at the Fermi level are averaged over about 0.1 eV.", "The formation energy is relative to double hcp La, fcc Ce, rhombohedral Sb and O₂ molecules.", "Our list of phases has no other structure of this formula, so none was compared.", "r²SCAN leaves the 4f electron of trivalent Ce at the Fermi level, which can make an insulator a metal. A partly filled 4f shell has several states in r²SCAN, and a calculation can end in one that is up to 0.1 eV per atom above the lowest.", "Without a U, r²SCAN can turn an insulating oxide or halide with moments into a metal.", "r²SCAN can give a metal moments that are too large, or that the real one lacks, and can choose the wrong order.", "The moment on Ce is the spin alone, without the orbital moment, which opposes the spin and is usually larger."], "caution": "Some of these results are doubtful; see the notes after them.", "structure": {"cell": {"a": 4.024, "c": 13.398}, "sites": [["La", "2a", 0, 0, 0], ["Ce", "2a", 0, 0, 0.3179], ["Sb", "2a", 0, 0, 0.6622], ["O", "4b", 0, 0.5, 0.4036]], "relaxed_in": "r²SCAN", "before_relaxation": {"source": "a calculated one from the Alexandria database", "space_group": "I4mm", "cell": {"a": 4.022, "c": 13.253}, "sites": [["La", "2a", 0, 0, 0], ["Ce", "2a", 0, 0, 0.3149], ["Sb", "2a", 0, 0, 0.6616], ["O", "4b", 0, 0.5, 0.4013]]}}, "values": {"formation_energy_eV_per_atom": -2.949, "energy_above_hull_meV_per_atom": 0, "cohesive_energy_eV_per_atom": 6.18, "band_gap_eV": 0.0, "states_at_fermi_level_per_eV_per_atom": 0.5, "unenhanced_sommerfeld_coefficient_mJ_per_K2_per_mol_of_atoms": 1.19, "density_g_per_cm3": 6.63, "volume_Å3_per_atom": 21.69, "magnetic_order": "antiferromagnetic", "kind_of_order_is_decided_in_this_method": true, "net_moment_μB_per_formula_unit": 0.0, "formation_energy_with_spin_orbit_eV_per_atom": -2.954, "band_gap_with_spin_orbit_eV": 0.0, "states_at_fermi_level_with_spin_orbit_per_eV_per_atom": 0.48, "dimensions_of_bonding": 3, "is_polar": true, "nearest_neighbours_Å": {"Ce–O": 2.32, "La–O": 2.39, "Ce–Sb": 3.53}, "neighbours": {"La": "4 O at 2.39 Å, 4 Sb at 3.58 Å, 4 Ce at 3.75 Å and 4 La at 4.02 Å", "Ce": "4 O at 2.32 Å, 4 Sb at 3.53 Å and 4 La at 3.75 Å", "Sb": "4 Ce at 3.53 Å and 4 La at 3.58 Å", "O": "2 Ce at 2.32 Å and 2 La at 2.39 Å"}, "lowest_mixture_of_other_formulas": [{"formula": "Ce2SbO2", "space_group": "I4/mmm", "share_of_atoms": 0.5, "formation_energy_eV_per_atom": -2.926, "structure_is_from": "the Materials Project"}, {"formula": "La2SbO2", "space_group": "Cmce", "share_of_atoms": 0.5, "formation_energy_eV_per_atom": -2.971, "structure_is_from": "our own calculations"}], "energy_above_that_mixture_meV_per_atom": -1}, "notes_on_the_results": {"notes": ["Through its 4 O, La shares edges with 4 Ce, and corners with 4 La (La–O–La 115°). Through its 4 O, Ce shares edges with 4 La, and corners with 4 Ce (Ce–O–Ce 121°). That count leaves out Sb.", "The relaxed crystal is itself among the listed phases, one from Alexandria.", "In its magnetic order, a distortion strains the crystal by up to 0.4%, which is averaged out in the structure that is given."]}, "run_times": {"relaxation_and_ground_state": ["The learned potential PET-MAD, first guess at the structure, which DFT may not use (5 atoms): 18 s on 4 vCPUs (AMD EPYC).", "r²SCAN single point, 14 runs: from 6 s (5 atoms, 147 k-points, spin-polarised, light settings) to 55 s (5 atoms, 800 k-points, spin-polarised) on 4 vCPUs, summing to 4.4 min.", "r²SCAN single point, 3 runs (10 atoms, spin-polarised): from 19 s (288 k-points, light settings) to 27 s (400 k-points) on 16 vCPUs (Intel Xeon), summing to 66 s.", "r²SCAN relaxation (5 atoms, 400 k-points, spin-polarised, 6 steps): 47 s on 4 vCPUs (Intel Xeon).", "r²SCAN relaxation, 2 runs (spin-polarised): 11 s (5 atoms, 800 k-points, 6 steps) and 42 s (10 atoms, 400 k-points, 5 steps) on 16 vCPUs.", "r²SCAN single point with band energies (10 atoms, 400 k-points, bands at 282 k-points, spin-polarised): 51 s on 16 vCPUs (Intel Xeon).", "r²SCAN single point with density of states (10 atoms, 108 k-points, 864-point k-mesh for the density of states, spin-polarised): 31 s on 16 vCPUs (Intel Xeon).", "r²SCAN+SOC single point with density of states (10 atoms, 108 k-points, 864-point k-mesh for the density of states): 79 s on 16 vCPUs (AMD EPYC).", "Together these used 96 vCPU-minutes."]}}